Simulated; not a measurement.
{"formula": "RuRh2IrGa4", "space_group": "R-3m", "property": "Bader charges", "method": {"name": "r²SCAN, with Bader's analysis of the density", "program": "our DFT code", "known_error": "In our tests on over 100 crystals, our DFT code's and VASP's mean charges of an element differed by 0.01 e in the median, and by about 0.3 e at most, in perchlorates, where our DFT code's match a calculation with all the electrons."}, "notes": ["Sites are numbered by element in the order of the structure's list, and are given only where an element's atoms differ by 0.05 e or more.", "A Bader charge is not an oxidation state: in a salt it's usually smaller, and in an alloy it also counts how the atoms share the space.", "Our own script averages the atoms' charges, and gives any maximum of the density on a bond between two like atoms of a non-metal or metalloid to those atoms.", "Electrons between the atoms, as in an electride, count as an atom's unless the density has a maximum there.", "The values leave out spin–orbit coupling."], "values": {"mean_charges_e": {"Ru": -0.61, "Rh": -0.62, "Ir": -1.02, "Ga": 0.72}, "charges_of_unlike_sites_e": {"Ga1": 0.75, "Ga2": 0.68}, "mean_basin_volumes_Å3": {"Ru": 16.3, "Rh": 15.9, "Ir": 18.5, "Ga": 10.4}}, "structure": {"cell": {"a": 4.246, "c": 20.821}, "sites": [["Ru", "3a", 0, 0, 0], ["Rh", "6c", 0, 0, 0.2489], ["Ir", "3b", 0, 0, 0.5], ["Ga", "6c", 0, 0, 0.1237], ["Ga", "6c", 0, 0, 0.3738]], "relaxed_in": "r²SCAN", "starting_structure": "a calculated one from the Alexandria database"}, "ground_state": {"method": "r²SCAN", "program": "our DFT code", "energy_above_hull_meV_per_atom": 3, "magnetic_order": "none"}, "run_times": {"this_property": ["Our DFT code, r²SCAN single point with Bader charges (8 atoms, 864 k-points): 23 s on 4 vCPUs (AMD EPYC)."]}}